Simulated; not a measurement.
{"formula": "C15H13AgN8O3", "space_group": "P-1", "property": "band gap", "method": {"name": "HSE06, without phonons or spin–orbit coupling, but for the values that name the coupling", "program": "dft", "known_error": "In our tests on 80 compounds of Cu or Ag, HSE06 missed the measured gap by 0.35 eV on average, and was usually too narrow."}, "notes": ["Coordinates of k are in the reciprocal axes of the conventional cell."], "structure": {"cell": {"a": 8.977, "b": 9.051, "c": 11.795, "alpha": 90.5, "beta": 107.34, "gamma": 114.48}, "sites": [["Ag", "2i", 0.1291, 0.4117, 0.1634], ["C", "2i", 0.1221, 0.6365, 0.6725], ["C", "2i", 0.1653, 0.7915, 0.1061], ["C", "2i", 0.1624, 0.2631, 0.6283], ["C", "2i", 0.1686, 0.8036, 0.6683], ["C", "2i", 0.1909, 0.5529, 0.6187], ["C", "2i", 0.2293, 0.1821, 0.9015], ["C", "2i", 0.284, 0.8803, 0.6083], ["C", "2i", 0.2975, 0.8779, 0.2193], ["C", "2i", 0.3052, 0.1875, 0.023], ["C", "2i", 0.3103, 0.6302, 0.5598], ["C", "2i", 0.3433, 0.2645, 0.8403], ["C", "2i", 0.3538, 0.7951, 0.5557], ["C", "2i", 0.401, 0.6493, 0.9801], ["C", "2i", 0.4766, 0.6526, 0.1028], ["C", "2i", 0.4864, 0.2698, 0.0811], ["O", "2i", 0.127, 0.1424, 0.2283], ["O", "2i", 0.2038, 0.0745, 0.4054], ["O", "2i", 0.2588, 0.3289, 0.3865], ["N", "2i", 0.0159, 0.5273, 0.7266], ["N", "2i", 0.0156, 0.3855, 0.7098], ["N", "2i", 0.0606, 0.7244, 0.0146], ["N", "2i", 0.1177, 0.3966, 0.6434], ["N", "2i", 0.1981, 0.1828, 0.3409], ["N", "2i", 0.3205, 0.2894, 0.7235], ["N", "2i", 0.4045, 0.582, 0.1878], ["N", "2i", 0.4741, 0.3842, 0.7094], ["H", "2i", 0.0552, 0.149, 0.6313], ["H", "2i", 0.0906, 0.1172, 0.857], ["H", "2i", 0.1182, 0.8686, 0.7124], ["H", "2i", 0.1869, 0.2611, 0.5433], ["H", "2i", 0.2232, 0.1289, 0.076], ["H", "2i", 0.2527, 0.9462, 0.2669], ["H", "2i", 0.2616, 0.5856, 0.9367], ["H", "2i", 0.3238, 0.7895, 0.2742], ["H", "2i", 0.322, 1.009, 0.6002], ["H", "2i", 0.3664, 0.5663, 0.521], ["H", "2i", 0.4156, 0.9619, 0.2033], ["H", "2i", 0.4473, 0.8614, 0.5121], ["H", "2i", 0.4629, 0.7301, 0.8231]], "relaxed_in": "r²SCAN+rVV10", "starting_structure": "a measured one from the Crystallography Open Database"}, "values": {"band_gap_eV": 3.96, "gap_type": "indirect", "valence_top_at": "zone-boundary point k = (0.5, 0, 0)", "conduction_bottom_at": "zone-boundary point k = (0.5, −0.5, 0)", "least_direct_gap_eV": 4.0, "least_direct_gap_at": "zone-boundary point k = (0.5, −0.5, 0)", "band_gap_with_spin_orbit_eV": 3.93}, "ground_state": {"method": "r²SCAN+rVV10", "program": "dft", "energy_above_hull_meV_per_atom": 380, "band_gap_eV": 2.68, "magnetic_order": "none"}, "notes_on_the_results": {"notes": ["The gap with spin–orbit coupling is HSE06's, less the 0.03 eV that the coupling takes from the gap in r²SCAN on this structure."]}, "run_times": {"this_property": ["HSE06 single point with band energies (80 atoms, 12 k-points, bands at 6 k-points): 63 s on 32 vCPUs (Intel Xeon).", "r²SCAN single point, 2 runs (80 atoms): 16 s (18 k-points) and 38 s (60 k-points) on 16 vCPUs (AMD EPYC).", "r²SCAN single point with band energies, 3 runs (80 atoms, 18 k-points): from 26 s (bands at 30 k-points) to 52 s (bands at 70 k-points) on 16 vCPUs (AMD EPYC), summing to 1.9 min.", "r²SCAN+SOC single point with band energies (80 atoms, 18 k-points, with a search for the band edges over many further k-points): 62 s on 16 vCPUs (AMD EPYC).", "Together these used 94 vCPU-minutes.", "Of these, the runs added for a study of the band edges with spin–orbit coupling (methods run: r²SCAN, r²SCAN+SOC) used 61 vCPU-minutes.", "A calculation may also rest on runs that weren't added for it."]}}